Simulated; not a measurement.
{"step": "CHCHCHCHCHO* → CCHCHCHCHO* + H*", "face": "Ni(111)", "about": "Part of a network of reactions for the thermal atomic layer deposition of Ni on itself. The slab was cut from the crystal at rev-vdW-DF2's lattice (a = 3.497 Å), and is 6.1 Å thick, with its lowest 50% of atoms held. It's a magnet in rev-vdW-DF2, with up to 0.7 μB on an atom, and the learned potentials that proposed its structures take no spin. In rev-vdW-DF2's tests of this slab with Cl, CO and an adatom, a finer k-mesh than the energies' moved an energy of adsorption by up to 0.01 eV (0.8%), a wider cell (where the site was the same) by 0.007 eV (0.4%), and more held layers by 0.01 eV (0.6%), where the percentages are of those energies' mean size. r²SCAN+rVV10 makes the clean slab a stronger magnet than rev-vdW-DF2 does (0.81 μB an atom against 0.65), and can stand apart on it: counted from CH₄ and H₂, it puts a C atom 0.48 eV higher, against at most 0.13 on the pure metals without spin.", "method": "Plane-wave PAW DFT in our DFT code. rev-vdW-DF2 made the structures and vibrations, from starts that learned potentials proposed, and r²SCAN+rVV10, optB88-vdW and RPBE are single points on those structures. optB88-vdW is close kin to rev-vdW-DF2, so their agreement shows little, and RPBE has no dispersion, so it binds large fragments too weakly. A star marks what is adsorbed. Each fragment is alone in its cell on a clean face, where a film that grows is crowded and rough. Energies are electronic, with no zero-point energy unless they say so. The slab is Ni64, with its lowest 32 atoms held, in a cell of 0.85 nm² by 22.5 Å, with a dipole correction. Its k-mesh is 2×2 shifted for structures and 3×3 shifted for energies, which are extrapolated from a Gaussian smearing of 0.2 eV. Each energy had a search for lower electronic states. rev-vdW-DF2's also tested for a magnet, and the other methods have spin only where it found one. Wavenumbers are with the slab held still, so by the reduced mass the stretch of a bond to one of its atoms is too low, by up to about half where that atom is much the lighter. Reactants and products are each at their lowest found, and apart, from runs that aren't among those timed here. Atoms count as bonded within 1.22 times the sum of their covalent radii plus 0.1 Å, and hollows of different stacking aren't told apart.", "search": "The learned potential PET-MAD began 18 scans and 40 guesses with the bonds half made, and refined the lowest, which it also tried at 24 other places. Another learned potential climbed from 32 copies of the lowest tops. DFT tried 4 of the lowest paths, and a lower one may exist. Moves between sites and conformers are taken to be faster than the step. One calculator jumped between all these structures, which is the likely cause of any warning on its trajectory's energy.", "known_errors": ["Against 15 barriers of small molecules on Ru, Rh, Ir and NiAl, derived from measurements (three are those of functionals that match molecular beams, one of them RPBE), the mean absolute error was 0.41 eV (46% of the mean size) in rev-vdW-DF2, 0.50 (55%) in r²SCAN+rVV10, 0.35 (39%) in optB88-vdW and 0.16 (18%) in RPBE. On average rev-vdW-DF2 put the 7 from the gas 0.56 eV (77%) too low, the 5 splittings on the surface 0.29 eV (31%) too low and the 3 recombinations 0.28 eV (22%) too high. In rev-vdW-DF2, 29 differences between them of over 0.2 eV (0.87 on average) were 58% off, and 86% had the right sign. So rev-vdW-DF2 missed our pass mark (0.2 eV and 25%, with differences under 50% off and 85% right in sign). RPBE met it. Trends between faces are barely tested. No measured case had a halogen, a precursor or a large ligand, or was on Mo or a silicide.", "A random 162 steps were searched again on PET-MAD alone, about three times as hard and from another seed. In rev-vdW-DF2 its top was over 0.1 eV lower (about 14% of a typical barrier) in 24, and that much higher in 11. Only 10 of the lower ones were converged saddles that lead to the products, and those were at most 0.5 eV lower.", "As a test of the program alone, VASP made r²SCAN+rVV10 single points on the same structures for 1099 steps of smaller fragments without spin. Its barriers differed from our DFT code's by a mean 0.004 eV (0.6% of their mean size), and by at most 0.03."], "outcome": "The top is a saddle that was converged on DFT's forces, with a negative curvature along its mode. DFT relaxations from its two sides gave the structures before and after it. Those could stop at 0.05 eV/Å, so either may be a shelf and no true minimum.", "top_above_the_reactants_eV": {"rev-vdW-DF2": 0.63, "r²SCAN+rVV10": 0.76, "optB88-vdW": 0.66, "RPBE": 0.63, "range": "0.13 eV, 19% of their mean size (0.13 eV without RPBE)"}, "reaction_energy_eV": {"rev-vdW-DF2": -0.03, "r²SCAN+rVV10": 0.07, "optB88-vdW": -0.01, "RPBE": 0.02, "range": "0.10 eV, of values near zero (0.10 eV without RPBE)", "signs": "too near zero to tell"}, "rates": {"about": "By transition-state theory, at kT/h over the highest in free energy of the top and the two sides, with no tunnelling, diffusion or count of equivalent paths. Where two fragments meet, a constant is per site, and is to be multiplied by both coverages. The adsorbate's atoms vibrate harmonically on a rigid slab, with imaginary modes and those under 50 cm⁻¹ raised to that, which understates the entropy of what is loosely bound.", "°C": [200, 300, 400], "forward": {"rev-vdW-DF2_zero_point_change_to_the_top_eV": -0.14, "rev-vdW-DF2_prefactor_over_the_top_at_300_°C_per_s": "2.4e+13", "log10_rate_constant_per_s": {"rev-vdW-DF2": [8.0, 9.0, 9.8], "r²SCAN+rVV10": [6.7, 7.9, 8.8], "optB88-vdW": [7.7, 8.8, 9.6], "RPBE": [8.0, 9.0, 9.7], "range": [1.3, 1.1, 1.0], "range_without_RPBE": [1.3, 1.1, 1.0]}}, "backward": {"rev-vdW-DF2_zero_point_change_to_the_top_eV": -0.05, "rev-vdW-DF2_prefactor_over_the_top_at_300_°C_per_s": "3.7e+13", "log10_rate_constant_per_s": {"rev-vdW-DF2": [7.0, 8.2, 9.1], "r²SCAN+rVV10": [6.7, 8.0, 8.9], "optB88-vdW": [6.9, 8.2, 9.0], "RPBE": [7.6, 8.7, 9.5], "range": [0.9, 0.7, 0.6], "range_without_RPBE": [0.3, 0.2, 0.2]}}}, "in_rev-vdW-DF2": {"apart": {"CHCHCHCHCHO*": "C to 3 Ni; C to 1 Ni (×4); O to 2 Ni", "CCHCHCHCHO*": "C to 3 Ni; C to 1 Ni (×4); O to 2 Ni", "H*": "H to 3 Ni"}, "along_the_path": {"before": {"eV_against_the_top_on_the_structures_mesh": -0.63, "parting_C1–H2_Å": 1.12, "bonded": "C to 3 Ni; C to 1 Ni (×4); O to 2 Ni"}, "top": {"eV_against_the_top_on_the_structures_mesh": 0.0, "parting_C1–H2_Å": 1.71, "bonded": "C to 3 Ni; H to 1 Ni; C to 1 Ni (×4); O to 1 Ni"}, "after": {"eV_against_the_top_on_the_structures_mesh": -0.55, "parting_C1–H2_Å": 2.63, "bonded": "C to 3 Ni; H to 3 Ni; C to 1 Ni (×4); O to 1 Ni"}}, "at_the_top": {"bonds_to_the_slab_Å": {"C1–Ni(s)": [1.81, 1.87, 1.92], "H2–Ni(s)": [1.5], "C3–Ni(s)": [2.12], "C5–Ni(s)": [2.02], "C7–Ni(s)": [2.12], "C9–Ni(s)": [2.12], "O11–Ni(s)": [1.92]}, "own_bonds_Å": {"C1–C3": 1.41, "C3–C5": 1.46, "C5–C7": 1.47, "C7–C9": 1.44, "C9–O11": 1.32}, "bader_charge_e": -0.96, "bader_charges_e": {"C1": -0.42, "C3": -0.06, "C5": -0.09, "C7": -0.13, "C9": 0.6, "O11": -1.05}, "work_function_eV": {"clean": 5.33, "with_it": 4.61}, "d_band_centre_of_the_bonded_atoms_when_clean_eV": -1.46, "moment_of_the_cell_μB": {"clean": 41.45, "with_it": 39.15}, "largest_move_of_a_slab_atom_Å": 0.16, "wavenumbers_cm-1": "793i 88 137 171 210 272 288 332 364 424 433 464 519 632 697 753 779 809 869 941 1029 1110 1174 1220 1240 1327 1362 1372 1822 2932 3003 3018 3031", "structure_Å": "C1 0.00 0.00 1.20; H2 1.65 0.24 1.53; C3 -0.56 -1.01 2.01; H4 0.03 -1.61 2.71; C5 -2.02 -1.11 2.04; H6 -2.46 -1.95 2.59; C7 -2.80 0.13 1.98; H8 -2.30 1.05 2.32; C9 -4.24 0.13 2.08; H10 -4.72 1.00 2.56; O11 -4.96 -0.97 1.97; Ni(s) 0.00 -1.53 0.03; Ni(s) -1.18 0.81 -0.01; Ni(s) 1.30 0.72 0.15; Ni(s) -2.42 -1.47 0.09; Ni(s) -3.66 0.70 0.13; Ni(s) -4.94 -1.46 0.12"}}, "run_times": ["a search for a fragment's poses with the learned potential PET-MAD (75 atoms): 568 s on 16 vCPUs (AMD EPYC).", "a search for a step's saddles with the learned potential PET-MAD (75 atoms): 739 s on 16 vCPUs (Intel Xeon).", "rev-vdW-DF2 search for a saddle and its ends in our DFT code, with the learned potential PET-MAD choosing the steps, 2 runs (75 atoms): 796 to 1,357 s each on 16 vCPUs (AMD EPYC).", "rev-vdW-DF2 relaxation of a slab in our DFT code (64 atoms): 78 s on 16 vCPUs (AMD EPYC).", "rev-vdW-DF2 single point on a slab in our DFT code, with a search for lower electronic states, 3 runs (64 to 75 atoms): 145 to 168 s each on 16 vCPUs (AMD EPYC, Intel Xeon).", "r²SCAN+rVV10 single point on a slab in our DFT code, with a search for lower electronic states, 2 runs (64 to 75 atoms): 550 to 596 s each on 16 vCPUs (AMD EPYC, Intel Xeon).", "optB88-vdW single point on a slab in our DFT code, with a search for lower electronic states, 2 runs (64 to 75 atoms): 158 to 520 s each on 16 vCPUs (AMD EPYC, Intel Xeon).", "RPBE single point on a slab in our DFT code, with a search for lower electronic states, 2 runs (64 to 75 atoms): 139 to 316 s each on 16 vCPUs (AMD EPYC, Intel Xeon).", "searches for saddles and their ends with a learned potential, and not DFT (75 atoms): 19 s on one shared H100.", "rev-vdW-DF2 force constants of an adsorbate by finite differences in our DFT code, 2 runs (75 atoms): 529 to 1,875 s each on 16 vCPUs (AMD EPYC, Intel Xeon)."]}